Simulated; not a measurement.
{"formula": "K3AlO3", "space_group": "C2/m", "property": "orbital make-up of the electronic states", "method": {"name": "r²SCAN, with Löwdin's projections of the states", "program": "our DFT code", "known_error": "In our tests on 61 crystals, our DFT code and VASP agreed within 0.05 eV on a centre and 1 point on a share nine times in ten, but another choice of orbitals often changes a share by 10 to 60% of itself, and typically moves a centre by 0.1 eV, or by 0.3 for an early metal's d and 0.7 for a metal's p."}, "notes": ["Our DFT code projects the states on free atoms' orbitals, made orthogonal by Löwdin's method, and our own script averages over energy, so counts and shares are approximate.", "A shell's centre is the mean energy of the middle 80% of its filled states, over all its element's atoms, and its marks are the means around their 10% and 90% points. Its count includes its share of the bonds, so a formally empty shell has one too.", "What a shell has below the lowest energy that is counted, as in the 2s bands of N, O and F, is left out, so its count can be short.", "Energies are from the valence-band top, and states are counted down to −12 eV, or −17 for K 3p. A shell may have gaps between its marks, so its centre is a mean and needn't be a level. Weight in a distant band can pull a mark far out, and the centre too.", "The shares of the highest filled and the lowest empty state are means over any states that are degenerate with them. Those within 0.3 eV can differ, since a flatter band nearby can outweigh that state.", "The remaining notes are on the crystal's structure and ground state.", "The gap in r²SCAN is typically 20 to 30% too narrow, by our tests."], "caution": "Some of these results are doubtful; see the notes after them.", "structure": {"cell": {"a": 6.977, "b": 10.969, "c": 6.433, "beta": 102.7}, "sites": [["K", "4g", 0, 0.1952, 0], ["K", "4h", 0, 0.2659, 0.5], ["K", "4i", 0.3718, 0, 0.1472], ["Al", "4i", 0.1623, 0, 0.6455], ["O", "4i", 0.0993, 0, 0.3541], ["O", "8j", 0.2171, 0.3687, 0.2378]], "relaxed_in": "r²SCAN", "starting_structure": "a calculated one from the Materials Project"}, "values": {"filled_shells": {"K 3p": {"electrons_per_atom": 6.0, "centre_eV": -12.57, "lower_mark_eV": -13.0, "upper_mark_eV": -12.2}, "Al 3p": {"electrons_per_atom": 0.7, "centre_eV": -2.17, "lower_mark_eV": -3.0, "upper_mark_eV": -0.9}, "O 2p": {"electrons_per_atom": 5.3, "centre_eV": -1.18, "lower_mark_eV": -3.2, "upper_mark_eV": -0.1}}, "shares_within_0.3_eV_of_the_valence_band_top_percent": {"O 2p": 96, "the rest": 4}, "shares_within_0.3_eV_of_the_conduction_band_bottom_percent": {"O 2p": 3, "Al 3p": 1, "the rest": 96}, "shares_of_the_highest_filled_state_percent": {"O 2p": 96, "the rest": 4}, "shares_of_the_lowest_empty_state_percent": {"Al 3p": 1, "the rest": 99}}, "ground_state": {"method": "r²SCAN", "program": "our DFT code", "energy_above_hull_meV_per_atom": 0, "magnetic_order": "none"}, "notes_on_the_results": {"notes": ["The highest energy at which K 3p holds most of the states is −12.05 eV, and the next band begins 8.15 eV above that.", "The rest of the states lies in shells that aren't named, such as most elements' outer s, or in no orbital, as between the atoms. At the conduction-band bottom it is so large that the named shells are a poor description. Most metals' empty p shells aren't projected on, so their neighbours' counts and shares take in part of that weight.", "The remaining notes are on the crystal's structure and ground state.", "Learned potentials relaxed some other structures of this formula and put them higher, and DFT didn't calculate them, so one may still be lower."]}, "run_times": {"this_property": ["Our DFT code, r²SCAN single point with density of states (14 atoms, 100 k-points, 900-point k-mesh for the density of states): 17 s on 16 vCPUs (AMD EPYC)."]}}